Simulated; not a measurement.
{"series": "The size of Ti on a site of Co in metals", "what_changes": "the host", "about": "These values are gathered from the members' own records, and the series may have further members that aren't given here. A pair of members is compared in the methods that have both. The methods disagree on it if two put it in opposite orders, each by more than any stated margin, and it's otherwise too close to tell if one is within that margin. Signs are counted likewise. A percentage is null where the mean size is within the margin. Agreement between methods doesn't show that they're right.", "quantities": [{"quantity": "the relaxation volume, in Å³", "methods_and_checks": ["Plane-wave PAW DFT, from supercells' stresses, with each method on its own lattice. On about 4×4×4 k-points the main method (PBEsol, or RPBE in Fe, Co and Ni) missed 63 measured volumes of solutes and vacancies in elemental metals by just over 25% of their mean size on average, with every clear sign right, which narrowly fails a mark that was set beforehand. It was worst in iron and for both vacancies that were checked, whose contractions came out about twice the measured ones. No compound was checked. The series' departures from straight lines depend on the k-mesh, and are unsure."], "members": [{"member": "B20 CoSi", "PBEsol": 9.4, "r²SCAN": 10.4, "RPBE": 10.1}, {"member": "fluorite-type CoSi2", "PBEsol": 10.2, "r²SCAN": 10.8, "RPBE": 11.1}], "agreement": {"margin": 0.7, "all methods": {"on_each_member's_sign": {"agree": 2, "disagree": 0}, "on_each_pair's_order": {"agree": 0, "disagree": 0, "too_close_to_tell": 1}}, "r²SCAN against PBEsol": {"on_each_member's_sign": {"agree": 2, "disagree": 0}, "on_each_pair's_order": {"agree": 0, "disagree": 0, "too_close_to_tell": 1}, "mean_difference": 0.8, "mean_absolute_difference_as_percent_of_the_mean_size": 8.2, "mean_absolute_difference_in_changes_between_members_as_percent_of_their_mean_size": 50.0}, "RPBE against PBEsol": {"on_each_member's_sign": {"agree": 2, "disagree": 0}, "on_each_pair's_order": {"agree": 1, "disagree": 0}, "mean_difference": 0.8, "mean_absolute_difference_as_percent_of_the_mean_size": 8.2, "mean_absolute_difference_in_changes_between_members_as_percent_of_their_mean_size": 25.0}}}]}